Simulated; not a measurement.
{"formula": "SrGeO3", "space_group": "Pm-3m", "property": "band gap", "method": {"name": "HSE06, without phonons or spin–orbit coupling, but for the values that name the coupling", "program": "dft", "known_error": "In our tests on 31 oxides and halides of Zn, Cd, Ga, In, Ge, Sn or Sb, HSE06's gap was nearly always narrower than the measured one, by 0.55 eV on average."}, "notes": ["The remaining notes are on the crystal's structure and ground state.", "The measured crystal that matches it was made under high pressure, and may be only metastable at normal pressure.", "A real form can lie above another if it is made at high pressure or temperature. DFT can also misrank two forms, as r²SCAN puts rutile above anatase, and hcp Co above bcc."], "caution": "The crystal's structure or ground state is in some doubt; see the notes after the results.", "structure": {"cell": {"a": 3.803}, "sites": [["Sr", "1a", 0, 0, 0], ["Ge", "1b", 0.5, 0.5, 0.5], ["O", "3c", 0, 0.5, 0.5]], "relaxed_in": "r²SCAN", "starting_structure": "a calculated one from the Open Quantum Materials Database"}, "values": {"band_gap_eV": 2.01, "gap_type": "indirect", "valence_top_at": "R", "conduction_bottom_at": "Γ", "least_direct_gap_eV": 2.73, "least_direct_gap_at": "Γ", "band_gap_with_spin_orbit_eV": 2.01}, "measured": ["The measured band gap is 2.7 eV, an indirect gap, at an unstated temperature, taken here to be of the form with space group Pm-3m (quoted by Liu et al., arXiv:2202.13494, 2022).", "The measured least direct gap is 3.5 eV, at an unstated temperature (quoted by Liu et al., arXiv:2202.13494, 2022).", "A measured gap includes the effects of vibrations and of spin–orbit coupling, which usually narrow it, and an optical one is lower again by the exciton's binding. Where the gap is indirect, a value that isn't said to be direct or indirect may be the lowest direct gap.", "Measured: band gap 2.7 eV (cubic perovskite).", "Measured: band gap 2.8 eV (cubic perovskite).", "Measured: smallest direct gap 3.5 eV (cubic perovskite)."], "ground_state": {"method": "r²SCAN", "program": "dft", "energy_above_hull_meV_per_atom": 84, "band_gap_eV": 0.95, "magnetic_order": "none"}, "notes_on_the_results": {"notes": ["Spin–orbit coupling doesn't change the gap in r²SCAN on this structure, and so is taken not to change HSE06's.", "The remaining notes are on the crystal's structure and ground state.", "The crystal's relaxation began in space group Pnma with 20 atoms in the primitive cell, and ended within 0.03 Å of the higher symmetry of space group Pm-3m.", "The crystal lies 84 meV per atom above another structure of this formula, a measured one (COD 1530475) in space group P-1."]}, "run_times": {"this_property": ["HSE06 single point (5 atoms, 256 k-points): 6 s on 16 vCPUs (AMD EPYC).", "r²SCAN+SOC single point with band energies (5 atoms, 256 k-points, with a search for the band edges over many further k-points): 10 s on 4 vCPUs (Intel Xeon).", "Together these used 2.3 vCPU-minutes.", "Of these, the runs added for a study of the band edges with spin–orbit coupling (methods run: r²SCAN+SOC) used 40 vCPU-seconds.", "A calculation may also rest on runs that weren't added for it."]}}